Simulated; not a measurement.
{"formula": "BaAl2Te4", "space_group": "P4/nbm", "property": "electric field gradients and quadrupole couplings", "method": {"name": "r²SCAN+rVV10", "program": "dft", "known_error": "In our tests on 74 crystals, 83 quadrupole couplings of various elements lay typically 10% from the measured ones, and within 25% four times in five, though small ones can be far off."}, "notes": ["The gradients are for atoms at rest. Vzz is the tensor's principal value of largest size. A coupling is the size of eQVzz/h, for the isotope's tabulated quadrupole moment Q (Stone, IAEA, INDC(NDS)-0833, 2021). A site's number counts its element's sites in the structure's order.", "Spin–orbit coupling is left out, which can move the gradients at and beside Te. In our tests it moved some heavy elements' by next to nothing, and Bi's in Bi₂Se₃ by over half.", "The remaining notes are on the crystal's structure and ground state.", "The gap in r²SCAN+rVV10 is typically 20 to 30% too narrow, by our tests.", "With spin–orbit coupling a gap in r²SCAN+rVV10 is usually too narrow, so it needn't be nearer the real one than the gap without."], "values": {"sites": {"Ba": {"Vzz_1e21_V_per_m2": 4.12, "asymmetry": 0.0, "isotope": "137Ba", "quadrupole_coupling_size_MHz": 23.5, "highest_NQR_line_MHz": 11.8}, "Al1": {"Vzz_1e21_V_per_m2": -0.25, "asymmetry": 0.0, "Vzz_axis": "along c", "isotope": "27Al", "quadrupole_coupling_size_MHz": 0.89, "highest_NQR_line_MHz": 0.267}, "Al2": {"Vzz_1e21_V_per_m2": -0.26, "asymmetry": 0.0, "Vzz_axis": "along c", "isotope": "27Al", "quadrupole_coupling_size_MHz": 0.921, "highest_NQR_line_MHz": 0.276}, "Te": {"Vzz_1e21_V_per_m2": -25.0, "asymmetry": 0.41}}}, "structure": {"origin_choice": 2, "cell": {"a": 8.55, "c": 6.709}, "sites": [["Ba", "2a", 0.25, 0.25, 0], ["Al", "2c", 0.75, 0.25, 0], ["Al", "2d", 0.75, 0.25, 0.5], ["Te", "8m", 0.0821, 0.9179, 0.2513]], "relaxed_in": "r²SCAN+rVV10", "starting_structure": "a measured one from the Crystallography Open Database"}, "ground_state": {"method": "r²SCAN+rVV10", "program": "dft", "energy_above_hull_meV_per_atom": 0, "magnetic_order": "none"}, "notes_on_the_results": {"notes": ["By Löwdin's projections, Al1's p orbital along the axis of Vzz holds 0.58 electrons, and the two across it 0.63 each on average; Al2's p orbital along the axis of Vzz holds 0.58 electrons, and the two across it 0.61 each on average. These counts move charge from anions to cations, so they compare only between sites with like neighbours, and to about 0.03 electron. So small an imbalance says little about the gradient."]}, "run_times": {"this_property": ["r²SCAN+rVV10 single point with electric field gradients (14 atoms, 72 k-points): 29 s on 4 vCPUs (Intel Xeon).", "r²SCAN+rVV10 single point (14 atoms, 72 k-points): 35 s on 4 vCPUs (Intel Xeon).", "Together these used 4.3 vCPU-minutes."]}}